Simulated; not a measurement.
{"formula": "Na4LiBr5", "space_group": "C2/m", "property": "spin–orbit splittings at the band edges", "method": {"name": "r²SCAN with spin–orbit coupling", "program": "dft", "known_error": "In our tests on 11 semiconductors with no atom heavier than tellurium, r²SCAN's split-off energies were typically 5% under the measured ones (in Carrier and Wei, arXiv:cond-mat/0403409), while its gaps are usually too narrow, and its spin splittings have had only one test against measurement (Sakano et al., arXiv:1205.3005)."}, "notes": ["The bands, and so the gap, were made self-consistent with spin–orbit coupling, with no atom moved.", "The crystal has an inversion, which with time reversal keeps every level twofold, so no band's spins are split.", "The remaining notes are on the crystal's structure and ground state.", "The gap of a halide in r²SCAN+rVV10 is typically 25 to 35% too narrow, by our tests."], "structure": {"cell": {"a": 13.646, "b": 4.102, "c": 10.085, "beta": 119.55}, "sites": [["Na", "4i", 0.1977, 0, 0.8042], ["Na", "4i", 0.3973, 0, 0.5992], ["Li", "2a", 0, 0, 0], ["Br", "2c", 0, 0, 0.5], ["Br", "4i", 0.1962, 0, 0.2904], ["Br", "4i", 0.4068, 0, 0.0941]], "relaxed_in": "r²SCAN+rVV10", "starting_structure": "a calculated one from the Alexandria database"}, "values": {"r²SCAN_gap_without_the_coupling_eV": 5.17, "r²SCAN_gap_with_the_coupling_eV": 5.0, "valence_top_at": "Γ", "conduction_bottom_at": "Γ", "valence_spin_splitting_meV": 0, "valence_spin_splitting_coefficient_α_eV_Å": 0, "conduction_spin_splitting_meV": 0, "conduction_spin_splitting_coefficient_α_eV_Å": 0}, "ground_state": {"method": "r²SCAN+rVV10", "program": "dft", "energy_above_hull_meV_per_atom": 8, "magnetic_order": "none"}, "notes_on_the_results": {"notes": ["Without the coupling, the valence edge at Γ has three levels within 8.6 meV. With it, the second pair of levels there lies 4.8 meV lower than the first, and the third 484 meV lower. The closest fit to one threefold level has a split-off energy of 482 meV. That doesn't count as a value, since without the coupling another level lies 366 meV lower, and the coupling here may be strong enough to mingle the two.", "Without the coupling, the conduction edge isn't a threefold level that lies clear of the other bands, so it gets no split-off energy."]}, "run_times": {"this_property": ["r²SCAN single point, 2 runs (10 atoms): 7 s (48 k-points) and 11 s (144 k-points) on 4 vCPUs (Intel Xeon).", "r²SCAN single point with band energies (10 atoms, 48 k-points, bands at 83 k-points): 12 s on 16 vCPUs (Intel Xeon).", "r²SCAN single point with band energies (10 atoms, 48 k-points, bands at 5 k-points): 6 s on 4 vCPUs (Intel Xeon).", "r²SCAN+SOC single point with band energies (10 atoms, 48 k-points, with a search for the band edges over many further k-points): 7 s on 16 vCPUs (Intel Xeon).", "Together these used 6.7 vCPU-minutes."]}}